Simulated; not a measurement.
{"formula": "ZnAs", "space_group": "Pbca", "property": "point defect", "of": {"defect": "Ge on As's site"}, "method": {"name": "r²SCAN supercell at one k-point, searched from several starting structures in PBEsol, corrected for its size, and set against HSE06's band edges", "program": "VASP 6.6.1, with our DFT code for the band edges and the permittivity, and pydefect 0.10.1 for the correction", "known_error": "Twenty-four acceptors' levels were 0.26 eV from measured ones on average, and mostly too deep; formation energies were 0.5 eV off for Schottky and Frenkel pairs, nearly all in halides, and a like calculation of neutral oxygen vacancies was 0.8 eV off."}, "notes": ["Charges from +1 to −1 were calculated, in a supercell of 64 atoms whose images lie 11.4 Å apart. There, at one mean-value k-point, away from Γ, VASP relaxed nine defect structures with PBEsol, and then, with r²SCAN, the best at each charge that the defect held. A relaxation stops, often at its first step in the second functional, once it is predicted to gain under 4 meV more in the first or 8 meV in the second, and that gain is counted. One that runs out of steps may have up to 50 meV left. The size correction (after Kumagai and Oba) uses a static permittivity of 21 to 25 by axis.", "Only the nearest neighbours are listed, so longer bonds may be left out."], "caution": "Some of these results are doubtful; see the notes after them.", "structure": {"cell": {"a": 5.676, "b": 7.24, "c": 7.563}, "sites": [["Zn", "8c", 0.0361, 0.1149, 0.1333], ["As", "8c", 0.1367, 0.5738, 0.8991]], "relaxed_in": "r²SCAN", "starting_structure": "a measured one from the Crystallography Open Database"}, "values": {"host_band_gap_eV": 0.9, "stable_charges": [0, -1], "transition_levels": [{"charges": "0/-1", "above_valence_band_eV": 0.01, "below_conduction_band_eV": 0.9, "kind": "shallow acceptor"}], "formation_energy_with_fermi_level_at_valence_band_top_eV": {"0": 1.11, "-1": 1.11}, "formation_energy_with_fermi_level_in_mid_gap_eV": 0.66, "growth_for_these_energies": {"favours_the_defect": "most", "chemical_potentials_from_elements_at_0_K_eV": {"Ge": -0.24, "As": -0.23}, "in_equilibrium_with": ["the phases into which the crystal would decompose, in its place", "solid Zn₃As₂ from the Materials Project", "solid ZnAs₂ from the Materials Project", "solid ZnGeAs₂ from the Materials Project"]}}, "ground_state": {"method": "r²SCAN", "program": "our DFT code", "energy_above_hull_meV_per_atom": 23, "magnetic_order": "none"}, "notes_on_the_results": {"notes": ["Aligned by the mean electrostatic potential, HSE06's valence-band top lies 0.16 eV below r²SCAN's, and its conduction-band bottom 0.13 eV above r²SCAN's, whose gap is 0.61 eV with the supercell's settings. Unless it is said below, a deep level stays put while those edges move, so its depth changes by that edge's shift.", "The level (0/−1) is shallow: no deeper state of its hole was found by a search that began in PBEsol, and a hydrogen-like model with a calculated band mass of 0.32 free-electron masses binds it by under 0.01 eV.", "At a charge of −1, it has 4 Zn at 2.43 to 2.57 Å and 1 As at 2.46 Å, where As had 1 As at 2.43 Å and 4 Zn at 2.47 to 2.66 Å.", "These energies put the crystal 23 meV per atom above its competing phases of other formulas, which is within the functional's error, so it is taken as level with them, which narrows the chemical potentials' range or fixes them.", "With the Fermi level at the valence-band top, the formation energy is 1.81 eV at a charge of +1. By these runs that charge is never stable, and in a larger cell the defect may not keep it.", "The remaining notes are on the crystal's structure and ground state.", "At its size, the gap in r²SCAN is typically 20 to 40% too narrow, by our tests, and can be under half the real one."]}, "run_times": {"this_property": ["Our DFT code, r²SCAN single point (16 atoms, 36 k-points): 6 s on 4 vCPUs (Intel Xeon 6975P-C).", "Our DFT code, HSE06 single point with band energies (16 atoms, 54 k-points, bands at 7 k-points): 4.7 min on 16 vCPUs (AMD EPYC).", "Our DFT code, r²SCAN single point with band energies (16 atoms, 64 k-points, bands at 4 k-points): 10 s on 4 vCPUs (Intel Xeon 6975P-C).", "Our DFT code, r²SCAN DFPT Γ-point phonons, permittivity and Born charges with their ground state (16 atoms, 72 k-points, 336-point k-mesh for the density and further k-points of its own for the field's response): 9 s on one H100 GPU.", "pydefect, finite-size charge corrections, 10 runs: 2 to 3 s each on 4 vCPUs (AMD EPYC), summing to 23 s.", "Its runs, timed or not, include those on the perfect crystal, and any on an element, but not those behind its hull of competing phases."]}}